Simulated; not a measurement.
{"formula": "Cs3Ni2Cl8", "space_group": "C2", "property": "relaxed structure and formation energy", "method": {"name": "r²SCAN+U+rVV10 (U = 2.4 eV on Ni)", "program": "dft", "known_error": "On oxides and halides with a U in our tests, it missed measured formation enthalpies by 0.03 eV per atom and volumes by 2% on average. Its competing phases and elements may have used any of our builds. Put on one zero, their energies agreed within 0.13 meV per atom in nine of ten, but about one magnetic run in fifty ended in another state."}, "notes": ["A learned potential took the relaxation's first steps, and DFT finished it. No distortion of lower symmetry was looked for, except any that an order of spins or orbitals brings, so the crystal may be unstable against one.", "The hull is built from a list of measured and predicted phases of these elements, in the same method. Most of those were relaxed by a learned potential and then loosely by DFT, which in a few left the potential's cell as it was.", "The energies of the metals with a U, and of O₂, F₂ and Cl₂, each have a shift that is fitted to measured formation enthalpies.", "The states at the Fermi level are averaged over about 0.1 eV.", "A label such as Cs1 counts that element's sites, in the structure's order.", "The formation energy is relative to bcc Cs, Ni's fitted energy and Cl₂'s fitted energy.", "Our list of phases has no other structure of this formula, so none was compared.", "r²SCAN+U+rVV10 can choose the wrong magnetic order, or give one to a crystal that really has none.", "With a U, an order of the d orbitals can distort a crystal far more than it really does."], "caution": "Some of these results are doubtful; see the notes after them.", "values": {"formation_energy_eV_per_atom": -1.476, "energy_above_hull_meV_per_atom": 131, "band_gap_eV": 0.0, "states_at_fermi_level_per_eV_per_atom": 0.36, "unenhanced_sommerfeld_coefficient_mJ_per_K2_per_mol_of_atoms": 0.84, "density_g_per_cm3": 3.28, "volume_Å3_per_atom": 31.15, "magnetic_order": "antiferromagnetic", "kind_of_order_is_decided_in_this_method": false, "net_moment_μB_per_formula_unit": 0.0, "dimensions_of_bonding": 3, "is_polar": true, "nearest_neighbours_Å": {"Ni–Cl": 2.21, "Cs–Cl": 3.42}, "neighbours": {"Cs1": "10 Cl at 3.50 to 3.90 Å", "Cs2": "10 Cl at 3.42 to 3.67 Å", "Ni": "4 Cl (2 at 2.21 and 2 at 2.22 Å) [NiCl₄ tetrahedron, angles 105 to 117°]", "Cl1, Cl2 and Cl4": "1 Ni at 2.21 to 2.22 Å and 4 Cs at 3.50 to 3.67 Å", "Cl3": "1 Ni at 2.21 Å and 3 Cs (1 at 3.42, 1 at 3.70 and 1 at 3.90 Å)"}, "lowest_mixture_of_other_formulas": [{"formula": "CsNiCl3", "space_group": "P6_3/mmc", "share_of_atoms": 0.769, "formation_energy_eV_per_atom": -1.611, "structure_is_from": "the Materials Project"}, {"formula": "CsCl3", "space_group": "Pnma", "share_of_atoms": 0.154, "formation_energy_eV_per_atom": -1.248, "structure_is_by_analogy": true}, {"formula": "CsCl", "space_group": "Pm-3m", "share_of_atoms": 0.077, "formation_energy_eV_per_atom": -2.285, "structure_is_from": "the Materials Project"}], "energy_above_that_mixture_meV_per_atom": 131}, "structure": {"cell": {"a": 12.178, "b": 7.187, "c": 10.143, "beta": 114.17}, "sites": [["Cs", "2a", 0, 0, 0], ["Cs", "4c", 0.2067, 0.0359, 0.6285], ["Ni", "4c", 0.0929, 0.5355, 0.7716], ["Cl", "4c", 0.0217, 0.2836, 0.2939], ["Cl", "4c", 0.0222, 0.7827, 0.3187], ["Cl", "4c", 0.1859, 0.5912, 0.0055], ["Cl", "4c", 0.2304, 0.5369, 0.6823]], "relaxed_in": "r²SCAN+U+rVV10 (U = 2.4 eV on Ni)", "before_relaxation": {"source": "a calculated one from the Alexandria database", "space_group": "R-3m", "cell": {"a": 7.296, "c": 28.754}, "sites": [["Cs", "3a", 0, 0, 0], ["Cs", "6c", 0, 0, 0.2114], ["Ni", "6c", 0, 0, 0.4112], ["Cl", "6c", 0, 0, 0.3349], ["Cl", "18h", 0.1658, 0.8342, 0.5641]]}}, "notes_on_the_results": {"notes": ["The crystal's relaxation began in space group R-3m with 13 atoms in the primitive cell, and didn't keep that symmetry.", "The magnetic order is undecided, since the lowest states are too close to rank with confidence.", "Occupations of the d shells' natural orbitals, out of 1 for each spin, with U = 2.4 eV on Ni: Ni, majority 1.00 × 5 and minority 1.00 × 2, 0.82, 0.21 × 2.", "The electrons with a U may settle in several states, and this is the lowest that a search found in this cell. The orbitals with a U have less symmetry than the starting structure, and the atoms were free to follow.", "Its Fermi level lies about 0.2 eV below a gap of about 1.8 eV, with 2 holes between them for every 26 atoms.", "The crystal comes out as a metal with its U, which suits insulators: a U favours moments, and an order of charges or orbitals that would open a gap can be missed."]}, "run_times": {"relaxation_and_ground_state": ["The learned potential PET-OMat, first guess at the structure, which DFT may not use (13 atoms): 9 s on 4 vCPUs (AMD EPYC).", "r²SCAN+U+rVV10 single point (13 atoms, 25 k-points, spin-polarised): 70 s on 4 vCPUs (Intel Xeon).", "r²SCAN+U+rVV10 single point (26 atoms, 24 k-points, spin-polarised, light settings): 3.1 min on 16 vCPUs (Intel Xeon).", "r²SCAN+U+rVV10 search for the lowest filling of the orbitals, 3 runs (spin-polarised, light settings): from 85 s (26 atoms, 4 k-points) to 6.3 min (13 atoms, 2×2×2 k-mesh) on 4 vCPUs (Intel Xeon), summing to 11 min.", "r²SCAN+U+rVV10 single point, 6 runs (13 atoms): from 16 s (48 k-points, light settings) to 36 s (30 k-points, spin-polarised) on 4 vCPUs (Intel Xeon), summing to 3.0 min.", "r²SCAN+U+rVV10 single point, 17 runs (spin-polarised): from 13 s (13 atoms, 4×4×4 k-mesh, light settings) to 2.4 min (26 atoms, 120 k-points) on 16 vCPUs (Intel Xeon), summing to 11 min.", "r²SCAN+U+rVV10 relaxation, 2 runs (13 atoms, spin-polarised): 80 s (98 k-points, 6 steps) and 2.5 min (108 k-points, 10 steps) on 16 vCPUs (Intel Xeon).", "r²SCAN+U+rVV10 single point with band energies (26 atoms, 120 k-points, bands at 102 k-points, spin-polarised): 3.4 min on 16 vCPUs (Intel Xeon).", "Together these used 6.7 vCPU-hours."]}}